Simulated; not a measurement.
{"series": "Guests making the same hops into vacancies of amorphous Hf₄₁Si₁₁N₄₈, in which only the guest changes", "guest": "Mg", "host": "amorphous Hf₄₁Si₁₁N₄₈", "what": "One Mg atom on a site of Hf, hopping into a vacancy of that site's element beside it. A real glass needn't diffuse by vacancies, which can close up, above all when it's warm.", "method": "Plane-wave PAW DFT in our DFT code, in neutral cells at the host's own lattice, with a Gaussian smearing of 0.1 eV and no vibrational terms. r²SCAN relaxed the atoms to about 0.025 eV/Å, and ran climbing-image elastic bands to 0.06, at the one k-point (¼, ¼, ¼) and without the program's default test that a top has only one unstable direction. Its energies are single points with a search for lower electronic states, on a shifted 2×2×2 mesh, with a smooth cutoff centred on 510 eV, and are extrapolated to no smearing. PBEsol and RPBE have the same structures, scaled to the host's volume in that functional, with no relaxation or search of their own, so a very low barrier can come out negative. They start from r²SCAN's state, or for a foreign guest from V to Ni afresh, with a moment on it.", "search": "The learned potential PET-MAD-S 1.6 tried 24 random vacancies, each with up to three of its nearest like atoms. 21 stayed open at both ends of a hop with a barrier, and each took its easiest such hop. r²SCAN ran 12 of them for the host's own atom, and these are among those that it confirmed. So they aren't a fair sample of all its sites, and probably favour that atom over a guest. A guest starts from that atom's band. The potential also relaxed three bowed paths for it, and r²SCAN ran the lowest that went another way, if that was about as low. Other neighbours' hops, and the vacancy's way back round the guest, weren't tried.", "definitions": "The substitution energy is that of exchanging a host atom for the guest, with both elements as reservoirs. It and the binding count from any lower state to which the host relaxed once its atom was put back (host_settled_by_eV). A vacancy's formation energy is against its own element too. The binding is positive where the guest makes the vacancy cheaper to form. The barrier is the path's top over its start. The activation over the host's own atom is the guest's barrier, less that atom's on the same hop and less the binding. An element's reference is its crystal, relaxed in each functional: hexagonal close-packed Mg; hexagonal close-packed Hf. A rate is (kT/h) exp(−barrier/kT), with that prefactor assumed, for a guest that is already at the start. It ignores the hop back, and so is no rate of diffusion. Neighbours lie within 0.45 Å of the sum of the two covalent radii. Charges and volumes are Bader's, and are null where the program warned of unstable basins at or beside the guest, and for Be, whose charges proved erratic. Moments are Hirshfeld's, and in a host that is otherwise no magnet a small one on the cell alone may be an artefact. atoms_near lists those within 3.6 Å of the guest, by their x, y and z from it in Å. band is at the one k-point, and gives each image's distance of the guest from its start in Å, and its energy in eV. Of the other bands, an unfinished one was usually stopped as too high, so its top is no saddle, and one to no well ends under 0.05 eV below its top. band's_warnings are the program's own codes. estimated_change_at_a_relaxed_volume_eV comes from the pressures and the bulk modulus, and isn't included in any value.", "lab_check": "This sort of host hasn't been checked. In metallic glasses, changes between guests in the main method's mean activation over the host's own atom missed those in measured activation energies of diffusion by 105% of their size.", "known_errors": "Sites differ, and one guest's barriers in one host scatter by a median 60% of their mean. A missed path leaves a barrier too high. Twice as many bowed paths from another seed moved 48 barriers by a mean of 0.000 eV (0.0% of their mean size). Going from the one k-point to the mesh moved 1309 barriers of voids and vacancies by a mean of 0.05 eV (5% of their mean size), and a 3×3×3 mesh then moved 16 voids' barriers by a mean of 0.02 eV (1% of their mean size). VASP's r²SCAN, on the same structures, differed from 23 barriers by a mean of 0.005 eV (0.5% of their mean size). The test of a top's order left 13 voids' barriers unchanged, 12 of them in metallic glasses. Three more, in trial cells of nitrides, gave no comparison, as the repeat found a lower start. No larger cell was tried.", "the_host": {"cells": "3 periodic cells with no surface, chosen from four or five for a low energy and no strong Bragg peak, though so small a cell can be partly ordered or demixed. Learned potentials quenched them from the melt (NEP89, under 1 GPa, at about 600 K/ps; PET-MAD-S 1.6 at about 300 K/ps), with springs to keep hot anions from pairing. The learned PET-MAD-S 1.6 annealed each briefly and kept whichever of 430 or more local disturbances, swaps of unlike atoms among them, lowered it, and r²SCAN relaxed it to about zero stress. Such a glass can still settle further, and a deposited film can be more porous, less pure or crystalline.", "atoms_in_a_cell": {"Hf": 46, "N": 54, "Si": 12}, "in_r²SCAN_without_spin": {"density_g_cm3": 9.89, "one_cell's_rough_bulk_modulus_GPa": 170, "states_at_the_Fermi_level_per_eV_and_atom": 0.15, "mean_Bader_charges_e": {"Hf": 2.19, "N": -1.85, "Si": -0.09}}}, "over_the_hops": {"on_Hf_sites": {"substitution_energy_eV": {"count": 4, "mean": {"r²SCAN": 1.36, "PBEsol": 1.58, "RPBE": 1.24}, "r²SCAN's_range": [1.23, 1.64], "r²SCAN's_standard_error": 0.1, "methods'_agreement_beyond_0.05_eV": {"on_each_member's_sign": {"agree": 4, "disagree": 0}, "on_each_pair's_order": {"agree": 3, "disagree": 0, "too_close_to_tell": 3}}}, "binding_to_the_vacancy_eV": {"count": 3, "mean": {"r²SCAN": -0.37, "PBEsol": -0.33, "RPBE": -0.34}, "r²SCAN's_range": [-0.86, 0.37], "r²SCAN's_standard_error": 0.38, "methods'_agreement_beyond_0.05_eV": {"on_each_member's_sign": {"agree": 3, "disagree": 0}, "on_each_pair's_order": {"agree": 3, "disagree": 0}}}, "barrier_eV": {"count": 3, "mean": {"r²SCAN": 0.5, "PBEsol": 0.5, "RPBE": 0.47}, "r²SCAN's_range": [0.43, 0.63], "r²SCAN's_standard_error": 0.07, "methods'_agreement_beyond_0.05_eV": {"on_each_member's_sign": {"agree": 3, "disagree": 0}, "on_each_pair's_order": {"agree": 2, "disagree": 1}}}, "activation_over_the_host's_own_atom_eV": {"count": 3, "mean": {"r²SCAN": -1.13, "PBEsol": -1.14, "RPBE": -1.01}, "r²SCAN's_range": [-1.35, -0.77], "r²SCAN's_standard_error": 0.18, "methods'_agreement_beyond_0.05_eV": {"on_each_member's_sign": {"agree": 3, "disagree": 0}, "on_each_pair's_order": {"agree": 2, "disagree": 1}}}}}, "hops": [{"hop": 1, "cell": 1, "between_sites_of": "Hf", "no_barrier": "From both sites the guest relaxed to within 1 Å of one place, so it makes no hop between them.", "no_binding": "The guest's places with and without the vacancy are 1.8 Å apart, so the difference between two sites might count as binding.", "doubts": ["At the start, the guest lies over 1 Å from its place in the hop of the host's own atom."], "substitution_energy_eV": {"r²SCAN": 1.64, "PBEsol": 1.89, "RPBE": 1.53}, "barrier_of_the_host's_own_atom_eV": {"r²SCAN": 1.19, "PBEsol": 1.19, "RPBE": 1.15}, "vacancy's_formation_energy_with_no_guest_eV": {"r²SCAN": 2.81, "PBEsol": 3.36, "RPBE": 2.31}, "in_r²SCAN": {"with_no_vacancy": {"distance_from_the_site_Å": 0.3, "neighbours": {"Hf": {"count": 7, "shortest_Å": 2.91, "mean_Å": 3.25}, "N": {"count": 5, "shortest_Å": 2.17, "mean_Å": 2.32}, "Si": {"count": 1, "shortest_Å": 2.62, "mean_Å": 2.62}}, "charge_e": 1.71, "volume_Å³": 5.1, "moment_μB": 0.0}, "at_the_start": {"neighbours": {"Hf": {"count": 5, "shortest_Å": 3.18, "mean_Å": 3.29}, "N": {"count": 4, "shortest_Å": 2.01, "mean_Å": 2.11}, "Si": {"count": 1, "shortest_Å": 2.76, "mean_Å": 2.76}}, "charge_e": 1.73, "volume_Å³": 5.7, "moment_μB": 0.0, "atoms_near": "N 0.10 -2.00 -0.15; N -0.43 1.95 0.70; N -1.65 0.57 -1.28; N 1.98 -0.20 0.87; Si -1.84 2.03 -0.38; N 0.90 2.08 -2.00; Hf 2.17 -2.26 0.55; N -0.28 -1.14 3.00; Hf 1.01 3.09 -0.24; Hf -0.66 0.90 -3.09; Hf 1.55 -0.02 2.92; Si -0.62 -3.13 0.95; N 1.93 -0.57 -2.67; Hf -0.73 -2.80 -1.85"}}}, {"hop": 2, "cell": 1, "between_sites_of": "Hf", "barrier_eV": {"r²SCAN": 0.43, "PBEsol": 0.39, "RPBE": 0.43}, "end_over_start_eV": {"r²SCAN": -0.39, "PBEsol": -0.36, "RPBE": -0.34}, "substitution_energy_eV": {"r²SCAN": 1.25, "PBEsol": 1.39, "RPBE": 1.16}, "binding_to_the_vacancy_eV": {"r²SCAN": 0.37, "PBEsol": 0.26, "RPBE": 0.31}, "activation_over_the_host's_own_atom_eV": {"r²SCAN": -1.29, "PBEsol": -1.22, "RPBE": -1.25}, "barrier_of_the_host's_own_atom_eV": {"r²SCAN": 1.35, "PBEsol": 1.35, "RPBE": 1.36}, "vacancy's_formation_energy_with_no_guest_eV": {"r²SCAN": 2.23, "PBEsol": 2.63, "RPBE": 1.91}, "log10_of_the_hop's_rate_per_s": {"100 °C": {"r²SCAN": 7.1, "PBEsol": 7.7, "RPBE": 7.1, "spread": 0.6}, "400 °C": {"r²SCAN": 9.9, "PBEsol": 10.3, "RPBE": 9.9, "spread": 0.4}}, "in_r²SCAN": {"with_no_vacancy": {"distance_from_the_site_Å": 0.1, "neighbours": {"Hf": {"count": 9, "shortest_Å": 3.05, "mean_Å": 3.24}, "N": {"count": 4, "shortest_Å": 2.15, "mean_Å": 2.37}, "Si": {"count": 2, "shortest_Å": 2.71, "mean_Å": 2.77}}, "charge_e": 1.66, "volume_Å³": 5.8, "moment_μB": 0.0}, "at_the_start": {"neighbours": {"Hf": {"count": 8, "shortest_Å": 3.1, "mean_Å": 3.22}, "N": {"count": 4, "shortest_Å": 2.18, "mean_Å": 2.41}, "Si": {"count": 2, "shortest_Å": 2.69, "mean_Å": 2.8}}, "charge_e": 1.66, "volume_Å³": 6.2, "moment_μB": 0.0, "atoms_near": "N -1.35 0.98 -1.40; N -2.12 -1.00 0.36; N 1.20 2.03 -0.92; N 2.43 -0.14 0.74; Si 1.16 -1.47 -1.93; Si -1.07 1.99 1.84; Hf -0.02 0.64 -3.04; Hf -2.39 -1.20 -1.67; Hf 2.14 2.04 1.16; Hf -3.00 1.05 0.28; Hf -0.77 3.01 -0.77; Hf 2.38 -2.17 0.28; Hf -1.94 -0.91 2.55; Hf 2.85 0.70 -1.63"}, "at_the_top": {"neighbours": {"Hf": {"count": 4, "shortest_Å": 2.96, "mean_Å": 3.15}, "N": {"count": 2, "shortest_Å": 2.21, "mean_Å": 2.35}, "Si": {"count": 2, "shortest_Å": 2.84, "mean_Å": 2.9}}, "charge_e": 1.65, "volume_Å³": 6.8, "moment_μB": 0.0, "atoms_near": "N 2.19 0.23 -0.16; N -0.48 -0.77 2.32; N -2.55 -0.49 -0.50; Si -1.26 2.40 0.87; Si 0.71 -1.02 -2.68; Hf 2.21 -1.83 -0.71; Hf -2.41 -0.52 1.67; Hf 1.89 2.44 0.18; N -1.66 1.44 -2.41; N 0.98 2.47 -1.91; N 1.67 -2.53 1.26; Hf -3.12 1.53 -0.84"}, "moving_most_across_the_top": "the guest", "at_the_end": {"neighbours": {"Hf": {"count": 6, "shortest_Å": 2.94, "mean_Å": 3.17}, "N": {"count": 4, "shortest_Å": 2.1, "mean_Å": 2.19}, "Si": {"count": 1, "shortest_Å": 2.69, "mean_Å": 2.69}}, "charge_e": 1.69, "volume_Å³": 5.5, "moment_μB": 0.0}, "jump_Å": 3.14, "neighbours_left_behind": 11, "other_atoms_that_moved_over_1_Å": [], "band": [[0.0, 0.0], [0.1, -0.05], [0.5, 0.2], [1.1, 0.4], [1.6, 0.3], [2.2, -0.04], [2.7, -0.25], [2.9, -0.35], [2.9, -0.34], [2.9, -0.42], [3.1, -0.42]], "band's_warnings": ["neb_end_point"], "moved_with_spin": false, "rise_in_the_cell's_pressure_from_start_to_top_GPa": 0.09, "estimated_change_at_a_relaxed_volume_eV": {"barrier": 0.0}}}, {"hop": 3, "cell": 2, "between_sites_of": "Hf", "barrier_eV": {"r²SCAN": 0.63, "PBEsol": 0.65, "RPBE": 0.6}, "end_over_start_eV": {"r²SCAN": -0.33, "PBEsol": -0.4, "RPBE": -0.21}, "substitution_energy_eV": {"r²SCAN": 1.31, "PBEsol": 1.51, "RPBE": 1.16}, "binding_to_the_vacancy_eV": {"r²SCAN": -0.86, "PBEsol": -0.7, "RPBE": -0.85}, "activation_over_the_host's_own_atom_eV": {"r²SCAN": -1.35, "PBEsol": -1.38, "RPBE": -1.08}, "barrier_of_the_host's_own_atom_eV": {"r²SCAN": 2.84, "PBEsol": 2.73, "RPBE": 2.54}, "log10_of_the_hop's_rate_per_s": {"100 °C": {"r²SCAN": 4.3, "PBEsol": 4.0, "RPBE": 4.7, "spread": 0.7}, "400 °C": {"r²SCAN": 8.4, "PBEsol": 8.2, "RPBE": 8.6, "spread": 0.4}}, "in_r²SCAN": {"with_no_vacancy": {"distance_from_the_site_Å": 0.1, "neighbours": {"Hf": {"count": 6, "shortest_Å": 3.14, "mean_Å": 3.3}, "N": {"count": 3, "shortest_Å": 2.07, "mean_Å": 2.2}, "Si": {"count": 1, "shortest_Å": 2.78, "mean_Å": 2.78}}, "charge_e": 1.7, "volume_Å³": 5.8, "moment_μB": 0.0}, "at_the_start": {"neighbours": {"Hf": {"count": 5, "shortest_Å": 3.22, "mean_Å": 3.3}, "N": {"count": 3, "shortest_Å": 2.03, "mean_Å": 2.11}, "Si": {"count": 1, "shortest_Å": 2.79, "mean_Å": 2.79}}, "charge_e": 1.7, "volume_Å³": 5.8, "moment_μB": 0.0, "atoms_near": "N -1.95 0.26 0.52; N 0.55 -1.98 0.61; N 0.34 1.49 -1.53; Si 1.29 1.71 1.78; N 2.29 -0.70 -1.44; Hf 1.25 0.41 -2.93; Si 0.20 0.02 3.25; Hf 2.53 -2.11 0.13; Hf 1.32 2.96 -0.72; Hf -2.22 0.74 2.38; Hf -3.00 -1.45 0.28; N -1.98 -2.52 -1.14"}, "at_the_top": {"neighbours": {"Hf": {"count": 4, "shortest_Å": 2.93, "mean_Å": 3.27}, "N": {"count": 2, "shortest_Å": 1.92, "mean_Å": 1.96}, "Si": {"count": 1, "shortest_Å": 2.7, "mean_Å": 2.7}}, "charge_e": 1.68, "volume_Å³": 7.0, "moment_μB": 0.0, "atoms_near": "N -1.61 -0.70 0.77; N 0.97 0.74 -1.59; Si 1.85 0.56 1.89; Hf 2.05 2.02 -0.55; Hf -1.72 -0.40 2.70; N 0.61 3.28 0.15; Hf 1.88 -0.66 -2.72; N 1.11 -3.19 0.90; Hf -2.42 -2.54 0.52; N 2.89 -1.73 -1.23"}, "moving_most_across_the_top": "the guest", "at_the_end": {"neighbours": {"Hf": {"count": 6, "shortest_Å": 3.08, "mean_Å": 3.32}, "N": {"count": 5, "shortest_Å": 2.05, "mean_Å": 2.28}}, "charge_e": 1.73, "volume_Å³": 5.6, "moment_μB": 0.0}, "jump_Å": 2.84, "neighbours_left_behind": 5, "other_atoms_that_moved_over_1_Å": [], "band": [[0.0, 0.0], [0.3, 0.14], [0.8, 0.49], [1.3, 0.63], [1.8, 0.47], [2.2, 0.1], [2.7, -0.28], [2.8, -0.35]], "other_bands'_tops_eV": ["0.63"], "moved_with_spin": false, "rise_in_the_cell's_pressure_from_start_to_top_GPa": 0.52, "estimated_change_at_a_relaxed_volume_eV": {"barrier": -0.04}}}, {"hop": 4, "cell": 3, "between_sites_of": "Hf", "barrier_eV": {"r²SCAN": 0.44, "PBEsol": 0.45, "RPBE": 0.37}, "end_over_start_eV": {"r²SCAN": 0.29, "PBEsol": 0.39, "RPBE": 0.25}, "substitution_energy_eV": {"r²SCAN": 1.23, "PBEsol": 1.52, "RPBE": 1.12}, "binding_to_the_vacancy_eV": {"r²SCAN": -0.62, "PBEsol": -0.56, "RPBE": -0.48}, "activation_over_the_host's_own_atom_eV": {"r²SCAN": -0.77, "PBEsol": -0.81, "RPBE": -0.7}, "barrier_of_the_host's_own_atom_eV": {"r²SCAN": 1.84, "PBEsol": 1.82, "RPBE": 1.55}, "vacancy's_formation_energy_with_no_guest_eV": {"r²SCAN": 2.15, "PBEsol": 2.54, "RPBE": 1.77}, "log10_of_the_hop's_rate_per_s": {"100 °C": {"r²SCAN": 6.9, "PBEsol": 6.8, "RPBE": 7.9, "spread": 1.1}, "400 °C": {"r²SCAN": 9.8, "PBEsol": 9.8, "RPBE": 10.4, "spread": 0.6}}, "in_r²SCAN": {"with_no_vacancy": {"distance_from_the_site_Å": 0.1, "neighbours": {"Hf": {"count": 10, "shortest_Å": 3.06, "mean_Å": 3.22}, "N": {"count": 5, "shortest_Å": 2.03, "mean_Å": 2.22}}, "charge_e": 1.72, "volume_Å³": 5.0, "moment_μB": 0.0, "cell's_moment_μB": 0.3}, "at_the_start": {"neighbours": {"Hf": {"count": 6, "shortest_Å": 2.93, "mean_Å": 3.15}, "N": {"count": 5, "shortest_Å": 2.14, "mean_Å": 2.26}}, "charge_e": 1.73, "volume_Å³": 5.3, "moment_μB": 0.0, "atoms_near": "N 0.40 0.81 -1.95; N 0.83 -1.80 -0.85; N -2.13 0.53 -0.43; N 1.93 -0.20 1.25; N -0.04 1.77 1.69; N -0.59 -1.46 2.13; Hf 0.65 0.12 2.85; Hf 2.01 -0.58 -2.17; Hf -1.94 2.14 1.02; Hf 2.21 -2.14 0.61; N -1.83 -2.55 -0.46; Hf -1.71 0.89 -2.58; Hf -3.25 -1.18 -0.79"}, "at_the_top": {"neighbours": {"Hf": {"count": 6, "shortest_Å": 2.96, "mean_Å": 3.2}, "N": {"count": 3, "shortest_Å": 2.0, "mean_Å": 2.03}}, "charge_e": 1.7, "volume_Å³": 5.9, "moment_μB": 0.0, "atoms_near": "N -0.72 0.84 1.67; N -0.25 -0.13 -2.02; N 1.27 -1.10 1.19; Hf -0.04 -0.89 2.82; N 0.18 -2.84 -0.96; N -2.97 -0.35 -0.49; Hf 1.31 -1.59 -2.23; Hf -2.67 1.14 1.01; Hf 0.96 1.44 -2.66; Si 0.80 3.10 -0.79; Hf 1.48 -3.08 0.54; Hf -2.40 -0.11 -2.55; N -1.23 -2.53 2.21"}, "moving_most_across_the_top": "the guest", "at_the_end": {"neighbours": {"Hf": {"count": 6, "shortest_Å": 3.04, "mean_Å": 3.25}, "N": {"count": 3, "shortest_Å": 2.03, "mean_Å": 2.12}, "Si": {"count": 1, "shortest_Å": 2.73, "mean_Å": 2.73}}, "charge_e": 1.69, "volume_Å³": 5.7, "moment_μB": 0.0}, "jump_Å": 2.56, "neighbours_left_behind": 6, "other_atoms_that_moved_over_1_Å": [], "band": [[0.0, 0.0], [0.3, 0.07], [0.8, 0.34], [1.2, 0.45], [1.8, 0.37], [1.9, 0.42], [2.2, 0.38], [2.6, 0.32]], "moved_with_spin": false, "rise_in_the_cell's_pressure_from_start_to_top_GPa": 0.32, "estimated_change_at_a_relaxed_volume_eV": {"barrier": 0.0}}}], "run_times": ["r²SCAN relaxations and elastic bands in our DFT code, for a hop into a vacancy, 3 runs (111 atoms): 30 to 61 s each on one H200.", "searches for lower electronic states, and single points in r²SCAN, PBEsol and RPBE, in our DFT code, 4 runs (111 atoms): 88 to 155 s each on one H200.", "a search for paths on the learned potential PET-MAD-S 1.6, 4 runs (111 atoms): 128 to 1,149 s each on 4 vCPUs (AMD EPYC, Intel Xeon).", "r²SCAN relaxations and elastic bands in our DFT code, for a hop into a vacancy, 5 runs (111 atoms): 29 to 57 s each on one H100.", "searches for lower electronic states, and single points in r²SCAN, PBEsol and RPBE, in our DFT code, 11 runs (111 to 112 atoms): 37 to 135 s each on one H100.", "r²SCAN relaxations in our DFT code, of a guest on the host's site, 4 runs (112 atoms): 177 to 915 s each on 8 vCPUs (AMD EPYC, Intel Xeon).", "r²SCAN relaxation of an element's crystal in our DFT code, 2 runs (2 atoms): 7 to 15 s each on 8 vCPUs (AMD EPYC).", "PBEsol relaxation of an element's crystal in our DFT code, 2 runs (2 atoms): 6 to 10 s each on 8 vCPUs (AMD EPYC).", "RPBE relaxation of an element's crystal in our DFT code, 2 runs (2 atoms): 7 to 11 s each on 8 vCPUs (AMD EPYC)."]}